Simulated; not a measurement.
{"formula": "CeCuAl", "space_group": "P-62m", "property": "a calculation that gave no result", "of": {"calculation": "magnetocrystalline anisotropy", "settings": {"functional": "r2SCAN", "self-consistent": false}}, "method": {"name": "magnetocrystalline anisotropy, for the crystal as relaxed in r²SCAN", "program": "dft"}, "notes": ["The remaining notes are on the crystal's structure and ground state.", "r²SCAN leaves the 4f electron of trivalent Ce at the Fermi level, which can make an insulator a metal. A partly filled 4f shell has several states in r²SCAN, and a calculation can end in one that is up to 0.1 eV per atom above the lowest.", "r²SCAN can give a metal moments that are too large, or that the real one lacks, and can choose the wrong order."], "caution": "The crystal's structure or ground state is in some doubt; see the notes after the results.", "structure": {"cell": {"a": 7.035, "c": 4.231}, "sites": [["Ce", "3f", 0.4238, 0, 0], ["Cu", "1a", 0, 0, 0], ["Cu", "2d", "1/3", "2/3", 0.5], ["Al", "3g", 0.7701, 0, 0.5]], "relaxed_in": "r²SCAN", "starting_structure": "a calculated one from the Materials Project"}, "ground_state": {"method": "r²SCAN", "program": "dft", "energy_above_hull_meV_per_atom": 5, "magnetic_order": "antiferromagnetic"}, "notes_on_the_results": {"notes": ["The anisotropy is not settled, since the spins' response to spin–orbit coupling could not be solved.", "The remaining notes are on the crystal's structure and ground state.", "The crystal lies 5 meV per atom above another structure of this formula, one built by analogy with a form of CeAuAl, in space group Pnma.", "In its magnetic order, a distortion shifts atoms by up to 0.01 Å, which is averaged out in the structure that is given."]}, "run_times": {"this_calculation": ["r²SCAN single point with force-theorem magnetic anisotropy, stopped by an error (18 atoms, 135 k-points, spin-polarised): 8.3 min on 16 vCPUs (AMD EPYC)."]}}